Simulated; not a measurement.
{"formula": "Mn3Au11", "space_group": "C2/m", "property": "orbital make-up of the electronic states", "method": {"name": "r²SCAN, with Löwdin's projections of the states", "program": "our DFT code", "known_error": "In our tests on 61 crystals, our DFT code and VASP agreed within 0.05 eV on a centre and 1 point on a share nine times in ten, but another choice of orbitals often changes a share by 10 to 60% of itself, and typically moves a centre by 0.1 eV, or by 0.3 for an early metal's d and 0.7 for a metal's p."}, "notes": ["Our DFT code projects the states on free atoms' orbitals, made orthogonal by Löwdin's method, and our own script averages over energy, so counts and shares are approximate.", "A shell's centre is the mean energy of the middle 80% of its filled states, over all its element's atoms, and its marks are the means around their 10% and 90% points. Its count includes its share of the bonds, so a formally empty shell has one too.", "Energies are from the Fermi level, and states are counted down to −12 eV. A shell may have gaps between its marks, so its centre is a mean and needn't be a level. Weight in a distant band can pull a mark far out, and the centre too.", "Densities of states are of both spins, and are converged to about 5%, except beside narrow peaks and in dips. Those at the Fermi level are averaged over about 0.1 eV, so beside a steep edge they take in its tail.", "These states are calculated without spin–orbit coupling, which would split Au 5d.", "The remaining notes are on the crystal's structure and ground state.", "r²SCAN can give a metal moments that are too large, or that the real one lacks, and can choose the wrong order."], "caution": "Some of these results are doubtful; see the notes after them.", "values": {"filled_shells": {"Mn 3d": {"electrons_per_atom": 5.5, "centre_eV": -3.47, "lower_mark_eV": -5.5, "upper_mark_eV": -2.0}, "Au 5d": {"electrons_per_atom": 9.7, "centre_eV": -4.62, "lower_mark_eV": -6.5, "upper_mark_eV": -2.6}}, "states_at_the_fermi_level_per_eV_per_atom": 0.29, "mean_states_per_eV_per_atom_in_ranges_from_the_fermi_level": {"−1.5 to 0 eV": 0.31, "−0.3 to 0 eV": 0.33, "0 to 0.3 eV": 0.27, "0 to 1.5 eV": 0.33}, "shares_at_the_fermi_level_percent": {"Mn 3d": 20, "Au 5d": 18, "the rest": 62}, "states_at_the_fermi_level_per_eV_per_atom_of_its_element": {"Mn 3d": 0.27, "Au 5d": 0.065}}, "structure": {"cell": {"a": 9.195, "b": 4.023, "c": 13.017, "beta": 98.16}, "sites": [["Mn", "2a", 0, 0, 0], ["Mn", "4i", 0.4276, 0, 0.6449], ["Au", "2c", 0, 0, 0.5], ["Au", "4i", 0.1411, 0, 0.2154], ["Au", "4i", 0.1402, 0, 0.7109], ["Au", "4i", 0.2845, 0, 0.4288], ["Au", "4i", 0.2871, 0, 0.9307], ["Au", "4i", 0.4316, 0, 0.1421]], "relaxed_in": "r²SCAN", "starting_structure": "a calculated one from the Materials Cloud three-dimensional crystals database, as copied in the data set Massive Atomic Diversity"}, "ground_state": {"method": "r²SCAN", "program": "our DFT code", "energy_above_hull_meV_per_atom": 3, "magnetic_order": "antiferromagnetic"}, "notes_on_the_results": {"notes": ["Within 1.5 eV of the Fermi level the density of states, per eV and atom and averaged over about 0.1 eV, is highest (0.71) at the upper end of that range. Within 1.5 eV of the Fermi level it is lowest (0.25) at +0.95 eV.", "The rest of the states lies in shells that aren't named, such as most elements' outer s, or in no orbital, as between the atoms. At the Fermi level it is so large that the named shells are a poor description. Most metals' empty p shells aren't projected on, so their neighbours' counts and shares take in part of that weight."]}, "run_times": {"this_property": ["Our DFT code, r²SCAN single point with density of states (28 atoms, 10×10×10 k-mesh, 18×18×18 k-mesh for the density of states, spin-polarised): 34 min on 32 vCPUs (AMD EPYC)."]}}